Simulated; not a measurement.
{"formula": "Cu2InGaSe4", "space_group": "I-4", "property": "Seebeck coefficient against doping and temperature", "of": {"carriers": "electrons"}, "method": {"name": "Boltzmann equation at a constant relaxation time, on r²SCAN's bands with spin–orbit coupling", "program": "The DFT code and BoltzTraP2 26.3.1", "known_error": "In our tests on 18 doped crystals with gaps under 1 eV in r²SCAN, it missed 76 measured coefficients by 24 μV/K in the median, and nine in ten by under 100."}, "notes": ["BoltzTraP2 interpolated the bands from 202 k-points that symmetry leaves distinct, and misses further points near the edges by about 1 meV.", "The undoped values hang on the gap, and the coefficient above all on the assumption that electrons and holes have the same relaxation time. At 300 K they hold only for a perfect crystal, since a real one's defects can outnumber so few carriers.", "Each mass is that of one parabolic band with as many electrons and the same conductivity or Seebeck coefficient. Those are of the electrons alone, and count the undoped crystal's own among them.", "The values without an axis are for grains of all orientations side by side.", "While one sign of carrier conducts, the coefficient depends on how the relaxation time changes with energy, and not on its length. The second set of values has scattering in proportion to the density of states, which in doped crystals missed measurements by more, nearly always falling short, and sometimes had the wrong sign.", "Doping only moves the Fermi level in the static crystal's bands, which is crude at 10²¹ per cm³. Phonon drag and polarons are left out, and whether the crystal can be so doped or so heated isn't calculated.", "The remaining notes are on the crystal's structure and ground state.", "r²SCAN puts Cu's and Ag's filled d levels too high, so such a compound's gap is typically 0.6 to 1.1 eV too narrow, and can close."], "caution": "Some of these results are doubtful; see the notes after them.", "values": {"net_doping_per_cm3": [1e+18, 1e+19, 1e+20, 1e+21], "seebeck_coefficient_microvolt_per_K": {"300 K": [-145, -51, null, null], "600 K": [-192, -100, null, null], "900 K": [-131, -132, null, null]}, "seebeck_coefficient_with_scattering_by_density_of_states_microvolt_per_K": {"300 K": [-83, -9, null, null], "600 K": [-136, -30, null, null], "900 K": [-106, -55, null, null]}, "seebeck_coefficient_by_axis_microvolt_per_K": {"a": {"300 K": [-145, -51, null, null], "600 K": [-193, -100, null, null], "900 K": [-134, -133, null, null]}, "c": {"300 K": [-144, -50, null, null], "600 K": [-188, -99, null, null], "900 K": [-124, -130, null, null]}}, "conductivity_over_relaxation_time_1e18_per_ohm_m_s": {"300 K": [0.39, 2.5, null, null], "600 K": [0.45, 2.4, null, null], "900 K": [1.2, 2.3, null, null]}, "conductivity_over_relaxation_time_by_axis_1e18_per_ohm_m_s": {"a": {"300 K": [0.4, 2.6, null, null], "600 K": [0.45, 2.4, null, null], "900 K": [1.2, 2.4, null, null]}, "c": {"300 K": [0.38, 2.4, null, null], "600 K": [0.43, 2.3, null, null], "900 K": [1.1, 2.2, null, null]}}, "undoped_seebeck_coefficient_microvolt_per_K": {"300 K": -382, "600 K": -182, "900 K": -123}, "undoped_seebeck_coefficient_with_scattering_by_density_of_states_microvolt_per_K": {"300 K": -405, "600 K": -178, "900 K": -113}, "undoped_seebeck_coefficient_by_axis_microvolt_per_K": {"a": {"300 K": -388, "600 K": -186, "900 K": -127}, "c": {"300 K": -370, "600 K": -174, "900 K": -114}}, "undoped_conductivity_over_relaxation_time_1e18_per_ohm_m_s": {"300 K": 0.0071, "600 K": 0.27, "900 K": 1.1}, "undoped_conductivity_over_relaxation_time_by_axis_1e18_per_ohm_m_s": {"a": {"300 K": 0.0072, "600 K": 0.28, "900 K": 1.1}, "c": {"300 K": 0.0069, "600 K": 0.26, "900 K": 1.0}}, "undoped_carriers_of_each_sign_per_cm3": {"300 K": 1.5e+16, "600 K": 7.7e+17, "900 K": 4e+18}, "fermi_level_above_the_conduction_band_bottom_eV": {"300 K": [0.05, 0.21, null, null], "600 K": [0.03, 0.2, null, null], "900 K": [0.07, 0.17, null, null]}, "conductivity_mass_in_electron_masses": {"300 K": [0.072, 0.11, null, null], "600 K": [0.089, 0.12, null, null], "900 K": [0.12, 0.13, null, null]}, "seebeck_mass_in_electron_masses": {"300 K": [0.058, 0.08, null, null], "600 K": [0.067, 0.084, null, null], "900 K": [0.083, 0.092, null, null]}, "highest_power_factor_over_relaxation_time_1e10_W_per_m_K2_s": {"300 K": 0.82, "600 K": 2.4, "900 K": 4.6}, "doping_at_that_power_factor_per_cm3": {"300 K": 1e+18, "600 K": 7e+18, "900 K": 3e+19}, "seebeck_coefficient_at_that_power_factor_microvolt_per_K": {"300 K": -131, "600 K": -113, "900 K": -94}, "with_a_coefficient_of_at_least_100_microvolt_per_K": {"highest_power_factor_over_relaxation_time_1e10_W_per_m_K2_s": {"900 K": 4.6}, "doping_at_that_power_factor_per_cm3": {"900 K": 3e+19}, "seebeck_coefficient_at_that_power_factor_microvolt_per_K": {"900 K": -100}}, "gap_of_these_bands_eV": 0.27}, "structure": {"cell": {"a": 5.702, "c": 11.402}, "sites": [["Cu", "2a", 0, 0, 0], ["Cu", "2c", 0, 0.5, 0.25], ["In", "2b", 0, 0, 0.5], ["Ga", "2d", 0, 0.5, 0.75], ["Se", "8g", 0.2337, 0.2356, 0.1309]], "relaxed_in": "r²SCAN", "starting_structure": "a calculated one from the Materials Project"}, "ground_state": {"method": "r²SCAN", "program": "dft", "energy_above_hull_meV_per_atom": 4, "magnetic_order": "none"}, "notes_on_the_results": {"notes": ["The undoped crystal's own electrons and holes change the coefficient by 10 μV/K or more up to 10¹⁸ per cm³ at 600 K and up to 10¹⁹ at 900 K, and the second set's often at heavier doping and lower temperature too. Those values hang on the gap, and on giving electrons and holes the same relaxation time. r²SCAN usually makes a gap too narrow. HSE06 gives these bands a gap of 1.03 eV.", "The bands have a gap of 0.27 eV, against a gap of 0.31 eV without spin–orbit coupling.", "Within 0.3 eV of their bottom, the conduction bands have minima at Γ (one valley).", "A null Seebeck coefficient at one doping is where the Fermi level would lie over 0.5 eV beyond the gap, which wasn't calculated.", "The highest power factor is sought among the dopings of 10¹⁷ to 10²¹ per cm³ that give the coefficient the carriers' own sign, and leave the Fermi level within 0.5 eV of the gap. At 900 K its coefficient is under 100 μV/K in size, so the carriers' own conduction of heat would leave a poor thermoelectric."]}, "run_times": {"this_property": ["r²SCAN+SOC single point with band energies, 4 runs (8 atoms, 5×5×5 k-mesh): from 21 s (bands at 15 k-points) to 37 s (bands at 111 k-points) on 16 vCPUs (AMD EPYC), summing to 1.9 min.", "BoltzTraP2, band interpolation and Boltzmann transport (8 atoms, 12 bands, 202 irreducible k-points): 14 s on 4 vCPUs (AMD EPYC).", "BoltzTraP2, band interpolation and search for valleys (8 atoms, 12 bands, 202 irreducible k-points): 12 s on 4 vCPUs (AMD EPYC).", "Together these used 31 vCPU-minutes."]}}